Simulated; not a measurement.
{"formula": "YSn3", "space_group": "Cmcm", "property": "plasma frequency and Fermi velocity", "method": {"name": "r²SCAN", "program": "The DFT code and BoltzTraP2 26.3.1", "known_error": "In our tests on 28 metals, its plasma frequencies missed the measured ones by 13% in the median and were mostly too high, most of all in the magnets Fe and FeSn, at 1.7 and 2.6 times the measured."}, "notes": ["BoltzTraP2 interpolated the bands from 440 irreducible k-points. The sums over the Fermi surface are at 300 K, without spin–orbit coupling. The plasma frequency is Drude's, unscreened. All electrons are taken to have one mean free path λ, which isn't calculated. Correlations that make electrons heavier are left out.", "The remaining notes are on the crystal's structure and ground state.", "r²SCAN puts grey tin, the reference for Sn, about 0.1 eV per atom too far below white tin, the metal (against the real difference in Mehl et al., arXiv:2010.07168). So a metal's formation energy can be about 0.1 eV too high for each Sn atom, as our fit to measured intermetallics also finds, with a wide scatter. That changes its energy above the hull only where elemental Sn is a competing phase."], "values": {"plasma_frequency_eV": 4.64, "rms_fermi_velocity_1e5_m_per_s": 7.96, "resistivity_times_mean_free_path_1e-16_ohm_m2": 19.6, "lowest_plasma_frequency_eV": 3.01, "highest_plasma_frequency_eV": 5.34, "resistivity_times_mean_free_path_along_best_axis_1e-16_ohm_m2": 15.4, "resistivity_times_mean_free_path_along_worst_axis_1e-16_ohm_m2": 37.9}, "structure": {"cell": {"a": 4.397, "b": 22.288, "c": 4.37}, "sites": [["Y", "4c", 0, 0.0785, 0.25], ["Sn", "4c", 0, 0.4558, 0.25], ["Sn", "4c", 0, 0.6845, 0.25], ["Sn", "4c", 0, 0.814, 0.25]], "relaxed_in": "r²SCAN", "starting_structure": "a guess, made by putting other elements into another crystal's structure, and relaxing or resizing it with learned potentials"}, "ground_state": {"method": "r²SCAN", "program": "dft", "energy_above_hull_meV_per_atom": 4, "magnetic_order": "none"}, "notes_on_the_results": {"notes": ["The plasma frequency is 5.34 eV along c, 5.21 along a and 3.01 along b, with a root mean square of 4.64. On their own k-mesh, these sums have 0.35 states per eV and atom at the Fermi level.", "The resistivity times λ is 15.4 × 10⁻¹⁶ Ω m² along c, 16.2 along a and 37.9 along b, with a harmonic mean of 19.6."]}, "run_times": {"this_property": ["r²SCAN single point with band energies (8 atoms, 243 k-points, bands at 85 k-points): 25 s on 4 vCPUs (Intel Xeon).", "r²SCAN single point with band energies, 4 runs (8 atoms, 243 k-points): from 6 s (bands at 176 k-points) to 31 s (bands at 440 k-points) on 16 vCPUs, summing to 63 s.", "BoltzTraP2, band interpolation and Boltzmann transport, 3 runs (8 atoms, 5 bands): from 5 s (85 irreducible k-points) to 6 s (440 irreducible k-points) on 4 vCPUs (AMD EPYC), summing to 16 s.", "Together these used 20 vCPU-minutes."]}}